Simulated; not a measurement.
{"formula": "AmCmV2O8", "space_group": "I-4m2", "property": "refractive index and optical absorption", "method": {"name": "r²SCAN by independent particles, moved to HSE06's gap, without excitons, local fields, phonons or spin–orbit coupling", "program": "dft", "known_error": "We have no test on magnets, and in our tests on 54 other crystals with direct gaps over 1.2 eV, it missed the refractive index measured below the gap by 3% on average."}, "notes": ["Spin–orbit coupling, which is left out, splits a partly filled f shell, and may change the gap and this spectrum markedly.", "The onsets share the error of HSE06's gap. We have no test on such magnets, and in our tests on four magnetic dioxides of actinides HSE06 missed the measured gap by 0.3 eV on average.", "The remaining notes are on the crystal's structure and ground state.", "Nearly all the compounds of Am and Cm from which the hull is built are copies of like elements' compounds, so a missing competing phase is likelier than usual.", "A partly filled 5f shell has several states in r²SCAN, and a calculation can end in one that is up to 0.1 eV per atom above the lowest, with another gap and another ranking of the magnetic orders. In our tests against measurement, r²SCAN bound trivalent americium too weakly, by about 0.8 eV for each Am atom, and tetravalent by 0.4. So it can make americium divalent where it really isn't.", "The ground state's moments on americium are the spins alone, without the orbital moments that spin–orbit coupling brings. In trivalent americium, the usual kind, the orbital moment cancels the spin, so americium may really have no moment.", "r²SCAN puts the filled 5f levels of americium too high and the empty ones too low, so the real gap may be much wider than r²SCAN's, as it was by 1.5 to 2 eV in our tests of three dioxides.", "The ground state's band edges weren't searched for again with spin–orbit coupling, so its gap with that may be too wide. The ground state's two gaps alone don't show whether spin–orbit coupling has inverted the bands.", "With spin–orbit coupling a gap in r²SCAN is usually too narrow, unless the bands are inverted, so it needn't be nearer the real one than the gap without.", "r²SCAN can choose the wrong magnetic order, or give one to a crystal that really has none."], "caution": "Some of these results are doubtful; see the notes after them.", "structure": {"cell": {"a": 7.303, "c": 6.416}, "sites": [["Am", "2a", 0, 0, 0], ["Cm", "2c", 0, 0.5, 0.25], ["V", "2b", 0, 0, 0.5], ["V", "2d", 0, 0.5, 0.75], ["O", "8i", 0.1811, 0, 0.6691], ["O", "8i", 0.319, 0, 0.0801]], "relaxed_in": "r²SCAN", "starting_structure": "a guess, made by putting other elements into another crystal's structure, with its cell estimated from like compounds, by learned potentials and a fit to DFT's volumes"}, "values": {"refractive_index_at_long_wavelengths": 2.03, "electronic_permittivity": 4.13, "refractive_index_at_589_nm": 2.08, "refractive_index_at_589_nm_by_polarisation": {"across c": 2.03, "along c": 2.18}, "birefringence_at_long_wavelengths": 0.139, "birefringence_at_589_nm": 0.149, "abbe_number": 29, "onset_of_direct_absorption_at_1_per_μm_eV": 3.13, "onset_above_band_gap_eV": 0.0, "onset_of_direct_absorption_at_10_per_μm_eV": 4.58, "direct_absorption_at_589_nm_per_μm": 0, "efficiency_of_an_ideal_solar_cell_0.5_μm_thick_by_direct_absorption_percent": 1.3}, "ground_state": {"method": "r²SCAN", "program": "dft", "energy_above_hull_meV_per_atom": 1, "magnetic_order": "antiferromagnetic"}, "notes_on_the_results": {"notes": ["Every transition is moved up by 2.43 eV, which makes the least direct gap 3.13 eV, as in HSE06. That is also its band gap.", "The transition across r²SCAN's least direct gap is forbidden or nearly so: its Kane energy 2|p|²/m is under 0.01 eV. No transition at that point up to 3.0 eV higher has a mean Kane energy of 1 eV.", "The polarisations' onsets lie close together: their spread, from where one reaches 1 per μm to where all do, is 0.03 eV.", "Up to 10 eV, the mean ε₂, smoothed by 0.1 eV, has 5 peaks, of which the lowest in energy and the most prominent are 1.1 at 4.7 eV, 2.0 at 5.3 eV, 2.9 at 6.1 eV and 4.8 at 7.0 eV.", "Sunlight (AM1.5G) offers 1.2 mA/cm² above the band gap of 3.13 eV, of which a film 500 nm thick on a mirror, with no reflection at its front, absorbs 0.5. With only the radiative loss of a perfect absorber with that gap, a film's efficiency would be 1.3%. That is as uncertain as the absorption near the edge.", "The shift exceeds the gap that it corrects, so the strength of the absorption near the edge is uncertain. Where that absorption is strong, the index is uncertain too, even at long wavelengths. In a magnet one shift for all transitions is crude, and those within an ion's own shell, which colour many such crystals, are missing. With Am and Cm, spin–orbit coupling could lower the edge by anything from almost nothing to about 1.2 eV, and no value from this spectrum is corrected for that. If p, d or f levels of Am and Cm form a band edge, spin–orbit coupling mixes them, which can brighten a weak or forbidden transition, though not one that parity forbids. r²SCAN misplaces the f levels of Am and Cm, so the transitions from or to them are unreliable."]}, "run_times": {"this_property": ["HSE06 single point with band energies, 2 runs (48 atoms, 16 k-points, spin-polarised): 19 min (bands at 5 k-points) and 48 min (bands at 4 k-points) on 32 vCPUs (Intel Xeon).", "PBEsol+U single point, 2 runs (48 atoms, 4 k-points, spin-polarised): 3.2 to 4.5 min each on 4 vCPUs (Intel Xeon).", "PBEsol+U search for the lowest filling of the orbitals (48 atoms, 4 k-points, spin-polarised, light settings): 6.7 min on 16 vCPUs (Intel Xeon).", "r²SCAN single point with independent-particle optics, 2 runs (48 atoms, 4×4×4 k-mesh, spin-polarised): 15 min (1 k-point for the optics, 198 empty bands) and 1.7 h (281 empty bands, k·p interpolation between the k-points) on 16 vCPUs (Intel Xeon).", "Together these used 70 vCPU-hours."]}}